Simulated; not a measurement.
{"formula": "KSrCoH6", "space_group": "F-43m", "property": "self-trapping of a carrier as a small polaron", "of": {"carrier": "electron"}, "method": {"name": "r²SCAN supercell at one k-point, searched from several distortions in PBEsol, with the carrier's self-interaction avoided by taking its energy from an orbital of the distorted, neutral cell and its forces from a run with a twentieth of it, and corrected for the cell's size", "program": "VASP 6.6.1, with our DFT code for the permittivities, and pydefect 0.10.1 for the correction", "known_error": "In 34 cases in oxides and halides, of which only three were free holes, it agreed with measurement on whether a carrier traps itself."}, "notes": ["The remaining notes are on the crystal's structure and ground state.", "The gap in r²SCAN is typically 20 to 30% too narrow, by our tests."], "caution": "Some of these results are doubtful; see the notes after them.", "structure": {"cell": {"a": 7.536}, "sites": [["K", "4a", 0, 0, 0], ["Sr", "4b", 0.5, 0.5, 0.5], ["Co", "4c", 0.25, 0.25, 0.25], ["H", "24g", 0.0448, 0.25, 0.25]], "relaxed_in": "r²SCAN", "starting_structure": "a calculated one, made by putting other elements into a structure from the Materials Project or the Crystallography Open Database and relaxing it with the learned potential PET-OMat"}, "values": {"trapping_energy_eV": 0.0}, "ground_state": {"method": "r²SCAN", "program": "our DFT code", "energy_above_hull_meV_per_atom": 0, "magnetic_order": "none"}, "notes_on_the_results": {"notes": ["The supercell has 72 atoms, and its images lie 10.7 Å apart. In that cell, at one mean-value k-point, away from Γ, VASP relaxed one starting distortion with PBEsol, in which it never bound the electron, and then that one with r²SCAN. In r²SCAN, at that k-point, the undistorted cell's lowest empty orbital is 72% on Co, 11% on Sr, 9% on H and 8% on K, counting only what lies within spheres about the atoms, which would miss much of it if it is s-like.", "No self-trapped electron was found. Held on a single Co (one with 6 H neighbours), it costs 0.02 eV more than a free electron at the conduction-band bottom, and is on the verge of spreading out. So the trapping energy is given as 0, though that cost is within this method's error. A large polaron, wider than the cell, isn't ruled out.", "A starting distortion around a single atom was calculated for Co, and for no other element. Co is kept low-spin, though an electron may really make it high-spin."]}, "run_times": {"this_property": ["Our DFT code, r²SCAN single point (9 atoms, 5×5×5 k-mesh): 6 s on 4 vCPUs (Intel Xeon).", "Our DFT code, r²SCAN DFPT Γ-point phonons, permittivity and Born charges with their ground state (9 atoms, 5×5×5 k-mesh, further k-points of its own for the field's response): 47 s on 4 vCPUs (Intel Xeon).", "pydefect, finite-size charge corrections: 3 s on 4 vCPUs (AMD EPYC)."]}}